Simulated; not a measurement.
{"formula": "Ni3Pd3Pt", "space_group": "R-3", "property": "relaxed structure and formation energy", "method": {"name": "r²SCAN", "program": "dft", "known_error": "On magnetic metals in our tests, it missed measured formation enthalpies by 0.08 eV per atom and volumes by 2% on average. Its competing phases and elements may have used any of our builds. Put on one zero, their energies agreed within 0.13 meV per atom in nine of ten, but about one magnetic run in fifty ended in another state."}, "notes": ["A learned potential took the relaxation's first steps, and DFT finished it. No distortion of lower symmetry was looked for, except any that an order of spins or orbitals brings, so the crystal may be unstable against one.", "The values with spin–orbit coupling rest on a further run, with no atom moved and the spins started along c. All the others leave it out.", "The hull is built from a list of measured and predicted phases of these elements, in the same method. Most of those were relaxed by a learned potential and then loosely by DFT, which in a few left the potential's cell as it was.", "In our tests the cohesive energies of 22 transition metals missed by 0.4 eV per atom on average, and a compound carries its elements' errors in proportion.", "The states at the Fermi level are averaged over about 0.1 eV.", "The formation energy is relative to ferromagnetic fcc Ni, fcc Pd (ferromagnetic in r²SCAN, unlike the real metal; the moments lower that metal by about 10 meV per Pd atom) and fcc Pt.", "Our list of phases has no other structure of this formula, so none was compared.", "r²SCAN can give a metal moments that are too large, or that the real one lacks, and can choose the wrong order."], "values": {"formation_energy_eV_per_atom": -0.021, "energy_above_hull_meV_per_atom": 36, "cohesive_energy_eV_per_atom": 4.58, "band_gap_eV": 0.0, "states_at_fermi_level_per_eV_per_atom": 0.94, "unenhanced_sommerfeld_coefficient_mJ_per_K2_per_mol_of_atoms": 2.21, "density_g_per_cm3": 12.29, "volume_Å3_per_atom": 13.32, "magnetic_order": "ferromagnetic", "kind_of_order_is_decided_in_this_method": true, "net_moment_μB_per_formula_unit": 3.96, "formation_energy_with_spin_orbit_eV_per_atom": -0.018, "band_gap_with_spin_orbit_eV": 0.0, "states_at_fermi_level_with_spin_orbit_per_eV_per_atom": 0.96, "dimensions_of_bonding": 3, "is_polar": false, "nearest_neighbours_Å": {"Ni–Pt": 2.55, "Ni–Pd": 2.56}, "neighbours": {"Ni": "2 Pt at 2.55 and 2.70 Å, 5 Ni (2 at 2.55, 2 at 2.58 and 1 at 2.73 Å) and 5 Pd at 2.56 to 2.80 Å [cuboctahedron]", "Pd": "5 Ni at 2.56 to 2.80 Å, 2 Pt at 2.67 and 2.78 Å and 5 Pd (1 at 2.69, 2 at 2.72 and 2 at 2.73 Å) [cuboctahedron]", "Pt": "6 Ni (3 at 2.55 and 3 at 2.70 Å) and 6 Pd (3 at 2.67 and 3 at 2.78 Å) [cuboctahedron]"}, "lowest_mixture_of_other_formulas": [{"formula": "NiPd3", "space_group": "P4/mmm", "share_of_atoms": 0.571, "formation_energy_eV_per_atom": -0.023, "structure_is_by_analogy": true}, {"formula": "Ni3Pt", "space_group": "Pm-3m", "share_of_atoms": 0.286, "formation_energy_eV_per_atom": -0.09, "structure_is_from": "the Materials Project"}, {"formula": "NiPt", "space_group": "P4/mmm", "share_of_atoms": 0.143, "formation_energy_eV_per_atom": -0.132, "structure_is_from": "the Materials Project"}], "energy_above_that_mixture_meV_per_atom": 36}, "structure": {"cell": {"a": 7.033, "c": 13.064}, "sites": [["Ni", "18f", 0.0494, 0.23, 0.4191], ["Pd", "18f", 0.0361, 0.2399, 0.915], ["Pt", "6c", 0, 0, 0.2602]], "relaxed_in": "r²SCAN", "before_relaxation": {"source": "a calculated one from the Alexandria database", "space_group": "R-3", "cell": {"a": 7.109, "c": 13.147}, "sites": [["Ni", "18f", 0.0498, 0.2313, 0.419], ["Pd", "18f", 0.0355, 0.2402, 0.9152], ["Pt", "6c", 0, 0, 0.2597]]}}, "run_times": {"relaxation_and_ground_state": ["The learned potential PET-OMat, first guess at the structure, which DFT may not use (14 atoms): 11 s on 4 vCPUs (AMD EPYC).", "r²SCAN single point (14 atoms, 50 k-points, spin-polarised): 10 s on 4 vCPUs (AMD EPYC).", "r²SCAN single point, 16 runs: from 7 s (14 atoms, 7×7×7 k-mesh, light settings) to 5.2 min (28 atoms, 280 k-points, spin-polarised) on 16 vCPUs, summing to 18 min.", "r²SCAN relaxation, 4 runs (spin-polarised): from 20 s to 4.9 min (both of those: 14 atoms, 243 k-points, 5 steps) on 16 vCPUs, summing to 9.0 min.", "r²SCAN single point with band energies (14 atoms, 576 k-points, bands at 246 k-points, spin-polarised): 83 s on 16 vCPUs (Intel Xeon).", "r²SCAN single point with density of states (14 atoms, 5×5×5 k-mesh, 10×10×10 k-mesh for the density of states, spin-polarised): 22 s on 16 vCPUs (AMD EPYC).", "r²SCAN+SOC single point with density of states (14 atoms, 5×5×5 k-mesh, 10×10×10 k-mesh for the density of states): 2.2 min on 16 vCPUs (Intel Xeon).", "Together these used 8.4 vCPU-hours."]}}